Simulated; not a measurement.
{"formula": "Cs3LaPu2Se6", "space_group": "C2/m", "property": "effective masses", "method": {"name": "r²SCAN+rVV10 without spin–orbit coupling or phonons, as the bare bands' conductivity masses, averaged over each edge's carriers at 300 K", "program": "The DFT code and BoltzTraP2 26.3.1"}, "notes": ["A carrier's mass is the harmonic mean over directions.", "The distance to the next band is the least at one k-point, among the states within 0.1 eV of the edge.", "The masses are averaged over magnetic domains.", "The moments are held in their order, which a real crystal may have lost at 300 K. Another order, even of nearly the same energy, can halve or double a heavy mass.", "Values are capped at 50 mₑ. A heavier mass is only rough, and the interpolation's noise can make it far too light.", "The magnetic cell is 4 times as large as the crystal's primitive cell. That folds the bands, so the next band can be the same one, brought from another wavevector.", "In reality an actinide's 5f bands are much changed by spin–orbit coupling and by correlation, which are left out, so the figures for any edge that is made of them are only a rough guide.", "The remaining notes are on the crystal's structure and ground state.", "A partly filled 5f shell has several states in r²SCAN, and a calculation can end in one that is up to 0.1 eV per atom above the lowest, with another gap and another ranking of the magnetic orders.", "r²SCAN puts the filled 5f levels of plutonium too high and the empty ones too low, so the real gap may be much wider than r²SCAN's.", "r²SCAN+rVV10 can choose the wrong magnetic order, or give one to a crystal that really has none."], "caution": "Some of these results are doubtful; see the notes after them.", "values": {"electron_mass_mₑ": "over 50", "electron_masses_by_direction_mₑ": {"along a": "over 50", "along b": "over 50", "normal to the ab plane": "over 50"}, "electron_density_of_states_mass_mₑ": 18, "effective_density_of_conduction_states_at_300_K_per_cm3": 2e+21, "distance_to_the_next_conduction_band_of_its_spin_eV": 0.0, "hole_mass_mₑ": "over 50", "hole_masses_by_direction_mₑ": {"along a": "over 50", "along b": "over 50", "normal to the ab plane": "over 50"}, "hole_density_of_states_mass_mₑ": 19, "effective_density_of_valence_states_at_300_K_per_cm3": 2e+21, "distance_to_the_next_valence_band_of_its_spin_eV": 0.0}, "structure": {"cell": {"a": 7.581, "b": 13.129, "c": 8.67, "beta": 106.97}, "sites": [["Cs", "2a", 0, 0, 0], ["Cs", "4g", 0, 0.3352, 0], ["La", "2d", 0, 0.5, 0.5], ["Pu", "4h", 0, 0.1668, 0.5], ["Se", "4i", 0.2231, 0, 0.6893], ["Se", "8j", 0.2334, 0.3299, 0.6901]], "relaxed_in": "r²SCAN+rVV10", "starting_structure": "a calculated one from the Alexandria database"}, "ground_state": {"method": "r²SCAN+rVV10", "program": "dft", "energy_above_hull_meV_per_atom": 3, "magnetic_order": "antiferromagnetic", "kind_of_order_is_decided_in_this_method": false}, "notes_on_the_results": {"notes": ["Electrons: 130 mₑ along a, 320 along b and 1100 normal to the ab plane, with a harmonic mean of 260. Their density-of-states mass, with all bands and valleys, is 18.3 mₑ. At the edge's own wavevector, the next band of its spin lies 0.01 eV higher. Among the states within 0.1 eV of the edge, that vertical distance falls to zero.", "Holes: 59 mₑ along a, 160 along b and over 1600 normal to the ab plane, with a harmonic mean of 130. Their density-of-states mass, with all bands and valleys, is 18.7 mₑ. At the edge's own wavevector, the next band of its spin lies 0.03 eV lower. Among the states within 0.1 eV of the edge, that vertical distance falls to zero.", "A check of the slopes at some points suggests that the interpolation makes the holes about 11% too heavy.", "The remaining notes are on the crystal's structure and ground state.", "The ground state's moments on plutonium are the spins alone, without the orbital moments that spin–orbit coupling brings. The real moments on plutonium, and their order, may be quite different, or they may vanish.", "In its magnetic order, a distortion shifts atoms by up to 0.02 Å, which is averaged out in the structure that is given."], "on_the_method": {"known_error": "We have no test on magnets or on bands as narrow as its electrons' and holes', whose masses depend strongly on the functional, and whose real carriers often hop as small polarons."}}, "run_times": {"this_property": ["r²SCAN+rVV10 single point with band energies, 7 runs (48 atoms, 40 k-points, spin-polarised): from 13 min (bands at 1 k-point) to 70 min (bands at 160 k-points) on 16 vCPUs, summing to 5.9 h.", "BoltzTraP2, band interpolation and Boltzmann transport (48 atoms, 42 bands, 125 irreducible k-points): 3 s on 4 vCPUs (AMD EPYC).", "Together these used 94 vCPU-hours."]}}